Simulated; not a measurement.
{"material": "NbC on Ga₂AsSb(110)", "family": "semiconductors under one contact", "design": {"semiconductor": "Ga2AsSb", "face": "(110)", "contact": "NbC"}, "name": "NbC on Ga₂AsSb(110)", "semiconductor": "Ga2AsSb", "semiconductor_face": "(110)", "contact": "NbC", "contact_structure": "rock salt", "contact_space_group": "Fm-3m", "spin": "none, so any magnetic order is left out", "terminating_element": null, "segregated_element": null, "method": "Periodic cells of alternating semiconductor and contact, each with two interfaces and its own orientation of the contact, which takes the strain. The learned potential PET-MAD chose each cell's endings and arrangement. Our DFT code then relaxed all but the semiconductor's middle in r²SCAN (PAW, 480 eV). A barrier joins r²SCAN's Fermi level to the bulk's HSE06 band edges through the electrostatic potential in that middle, with spin–orbit coupling in the valence edge. It and the interface energy are means of the cell's two interfaces. The interface energy is against the bulk semiconductor and the strained contact, whose strain energy is the learned potential's, at the chemical potentials given, which are in the middle of any range that is left free, and against the pure element for any added atoms. That with no reservoir has each cell at the potentials that favour it least, of those that the two crystals allow with the difference between the two mixed elements held as given. A relaxation has settled once its forces are under 0.12 eV/Å and the next step promises under 0.03 eV, or once they are under 0.35 eV/Å and two steps have gained under 0.03 eV.", "check_against_measurements": {"summary": "The calculated electron barriers were compared with 84 published values, for cleanly laid metals and a few silicides on 16 semiconductors, and their difference between two semiconductors under one contact was 0.42 eV off (root mean square), or 0.38 eV without two partly finished cases. Diamond, SiC, GaN and ZnO were then set aside, as their barriers had been 0.6 to 1.2 eV off in separate checks of changing the contact, and on the other eleven it was 0.30 eV off, against 0.58 eV for predicting none, with barriers that were 0.16 eV too low on average, and nearly 0.4 eV on ZnS, ZnTe and CdTe. The difference between two contacts on one III–V crystal was worse than predicting none, and so was that between two nitrides or other such compounds on Si or Ge. On Ge, counting a later comparison, six of the seven contacts that were calculated under 0.35 eV measure 0.49 to 0.60. The ordered alloys, InAs, GaSb, AlSb, AlP, BP, BAs, BeTe, CdSe, the polar faces of CdS, compound contacts on any of these but Si and Ge, hole barriers, interface energies and the effect of changing the face are unchecked.", "properties": {"electron barrier": {"bar": "missed, with an error in a change of 0.42 eV, against a bar of 0.40 and 1.50 for predicting no change, once two partly finished cases are counted", "least_change_taken_as_resolved": "0.45 eV"}}, "failed": {"a barrier's change between two contacts on one III–V crystal": "an error in a change of 0.22 eV, against a bar of 0.40 and 0.17 for predicting no change", "a barrier's change between two nitrides or other such compounds on Si or Ge": "an error in a change of 0.36 eV, against a bar of 0.40 and 0.26 for predicting no change"}}, "notes": ["with one cell, the barrier is that of the arrangement found, and another search could give a different one", "arsenic's chemical potential is against its layers as r²SCAN relaxed them, which lie much further apart than in grey arsenic", "every interface is clean and at 0 K; the search lets the outer 3 to 4 Å of each crystal mix, which for a reactive metal can take up most or all of the contact, as that may be only 11 Å thick", "the search is short and can miss the lowest arrangement, and the barriers have no image lowering or band bending", "the k-mesh is shifted to leave out the zone's centre, so states at a band's very edge aren't sampled; a negative barrier means that the Fermi level lies in the band, and its size is rough", "VASP supplied the band edges' small steps from the k-mesh to the true extrema, and the spin–orbit shift", "the two mixed elements' chemical potentials differ as the energies of formation of GaAs and GaSb do, or as nearly as the contact allows", "Ga₂AsSb is an ordered crystal, which stands for the alloy with equal parts", "a parent compound's calculated gap is 0.2 to 0.4 eV too narrow, so this crystal's is probably narrower than the real alloy's"], "caution": "Some of these results are doubtful; see the notes after them.", "electron_barrier_eV": 0.07, "hole_barrier_eV": 0.34, "hse06_band_gap_eV": 0.41, "interface_energy_J_per_m2": 0.6, "interface_energy_with_no_reservoir_J_per_m2": 1.27, "values_are": "means over the cells", "cells_without_a_result": 0, "barrier_standard_error_eV": 0.18, "barrier_standard_error_is": "from the difference between a cell's two interfaces", "chemical_potentials_against_the_elements_eV": {"Ga": -0.2, "As": -0.63, "Sb": -0.2, "Nb": -0.69, "C": -0.69}, "cells": [{"contact_face": "(111)", "contact_strains_percent": [4.9, -1.7], "area_angstrom2": 98.6, "formula": "C55As21Ga48Nb66Sb24", "electron_barrier_eV": 0.07, "hole_barrier_eV": 0.34, "interface_energy_J_per_m2": 0.6, "rough_electron_barriers_at_the_semiconductors_upper_and_lower_faces_from_the_field_in_its_middle_eV": [0.25, -0.12], "k_mesh": [4, 2, 1], "largest_force_eV_per_angstrom": 0.055, "relaxation_settled": true, "thickest_mixed_layer_angstrom": 0.0, "contact_atoms": 121, "contact_atoms_over_3.6_angstrom_from_the_semiconductors": 95, "structure_from_the_learned_potential": {"lattice_angstrom": [[8.351, 0.0, 0.0], [0.0, 11.811, 0.0], [-3.313, 0.536, 38.303]], "species": ["Nb", "Nb", "Nb", "Nb", "Nb", "Nb", "Nb", "Nb", "Nb", "Nb", "Nb", "C", "C", "C", "C", "C", "C", "C", "C", "C", "C", "C", "Nb", "Nb", "Nb", "Nb", "Nb", "Nb", "Nb", "Nb", "Nb", "Nb", "Nb", "Ga", "Ga", "Sb", "Ga", "Ga", "Sb", "Sb", "Ga", "Sb", "Sb", "Ga", "As", "As", "As", "As", "Ga", "Ga", "Ga", "Ga", "Ga", "Ga", "Ga", "Sb", "Sb", "Sb", "Sb", "As", "Ga", "As", "Ga", "As", "Ga", "As", "Ga", "Ga", "Sb", "Ga", "Sb", "Ga", "Sb", "Ga", "Sb", "As", "Ga", "As", "Ga", "As", "Ga", "As", "Ga", "Ga", "Sb", "Ga", "Sb", "Ga", "Sb", "Ga", "Sb", "As", "Ga", "As", "Ga", "As", "Ga", "As", "Ga", "Ga", "Sb", "Ga", "Sb", "Ga", "Sb", "Ga", "Sb", "As", "As", "As", "As", "Ga", "Ga", "Ga", "Ga", "Sb", "Sb", "Sb", "Ga", "Ga", "Ga", "Ga", "Ga", "Ga", "Ga", "As", "Nb", "Nb", "Nb", "Nb", "Nb", "Nb", "Nb", "Nb", "Nb", "Nb", "Nb", "C", "C", "C", "C", "C", "C", "C", "C", "C", "C", "C", "Nb", "Nb", "Nb", "Nb", "Nb", "Nb", "Nb", "Nb", "Nb", "Nb", "Nb", "C", "C", "C", "C", "C", "C", "C", "C", "C", "C", "C", "Nb", "Nb", "Nb", "Nb", "Nb", "Nb", "Nb", "Nb", "Nb", "Nb", "Nb", "C", "C", "C", "C", "C", "C", "C", "C", "C", "C", "C", "Nb", "Nb", "Nb", "Nb", "Nb", "Nb", "Nb", "Nb", "Nb", "Nb", "Nb", "C", "C", "C", "C", "C", "C", "C", "C", "C", "C", "C"], "cartesian_positions_angstrom": [[2.022, 11.989, -16.436], [8.081, 2.323, -16.424], [7.303, 10.9, -16.413], [4.329, 9.861, -16.401], [5.799, 4.475, -16.394], [5.048, 1.275, -16.4], [1.242, 8.748, -16.388], [3.531, 6.619, -16.378], [6.594, 7.724, -16.381], [0.536, 5.596, -16.363], [2.787, 3.433, -16.362], [0.2, 0.516, -15.143], [6.293, 2.691, -15.134], [2.498, 10.194, -15.129], [7.083, 5.938, -15.086], [5.55, 11.271, -15.088], [1.017, 3.792, -15.081], [4.796, 8.055, -15.078], [1.766, 6.985, -15.062], [4.024, 4.834, -15.054], [7.829, 9.096, -15.055], [3.281, 1.641, -15.068], [7.583, 4.114, -14.045], [0.708, 10.607, -14.022], [1.45, 1.928, -14.023], [3.007, 8.451, -14.003], [5.31, 6.28, -13.984], [3.745, 11.623, -13.994], [6.763, 0.919, -13.998], [6.061, 9.47, -13.902], [4.553, 3.041, -13.896], [2.274, 5.207, -13.861], [8.337, 7.306, -13.857], [7.255, 2.645, -11.865], [4.226, 10.006, -11.815], [2.507, 3.182, -11.824], [7.427, 10.925, -11.794], [8.32, 5.357, -11.707], [1.84, 11.841, -11.732], [6.369, 7.616, -11.659], [4.184, 5.625, -11.591], [5.008, 1.07, -11.597], [2.008, 7.453, -11.585], [6.514, 3.097, -9.517], [8.084, 10.283, -9.407], [4.428, 4.566, -9.318], [0.119, 4.63, -9.287], [4.043, 10.09, -9.338], [1.841, 8.905, -9.364], [2.253, 3.373, -9.22], [6.134, 8.8, -9.25], [4.174, 11.713, -7.354], [8.277, 11.717, -7.336], [4.222, 5.836, -7.24], [0.065, 5.856, -7.193], [6.246, 1.526, -7.404], [2.069, 1.474, -7.406], [2.111, 7.384, -7.278], [6.306, 7.317, -7.19], [0.0, 10.334, -5.22], [6.264, 8.96, -5.22], [0.0, 4.429, -5.22], [6.264, 3.055, -5.22], [4.176, 10.334, -5.22], [2.088, 8.96, -5.22], [4.176, 4.429, -5.22], [2.088, 3.055, -5.22], [0.0, 11.708, -3.132], [6.264, 7.381, -3.132], [0.0, 5.803, -3.132], [6.264, 1.476, -3.132], [4.176, 11.708, -3.132], [2.088, 7.381, -3.132], [4.176, 5.803, -3.132], [2.088, 1.476, -3.132], [0.0, 10.334, -1.044], [6.264, 8.96, -1.044], [0.0, 4.429, -1.044], [6.264, 3.055, -1.044], [4.176, 10.334, -1.044], [2.088, 8.96, -1.044], [4.176, 4.429, -1.044], [2.088, 3.055, -1.044], [0.0, 11.708, 1.044], [6.264, 7.381, 1.044], [0.0, 5.803, 1.044], [6.264, 1.476, 1.044], [4.176, 11.708, 1.044], [2.088, 7.381, 1.044], [4.176, 5.803, 1.044], [2.088, 1.476, 1.044], [0.0, 10.334, 3.132], [6.264, 8.96, 3.132], [0.0, 4.429, 3.132], [6.264, 3.055, 3.132], [4.176, 10.334, 3.132], [2.088, 8.96, 3.132], [4.176, 4.429, 3.132], [2.088, 3.055, 3.132], [0.0, 11.708, 5.22], [6.264, 7.381, 5.22], [0.0, 5.803, 5.22], [6.264, 1.476, 5.22], [4.176, 11.708, 5.22], [2.088, 7.381, 5.22], [4.176, 5.803, 5.22], [2.088, 1.476, 5.22], [8.099, 4.168, 7.136], [0.453, 10.238, 7.2], [4.424, 10.489, 7.244], [3.744, 4.417, 7.234], [6.547, 9.16, 7.302], [2.55, 8.848, 7.334], [5.902, 2.976, 7.337], [1.831, 2.84, 7.347], [7.158, 0.952, 9.393], [5.736, 6.16, 9.417], [0.584, 7.176, 9.434], [1.084, 10.876, 9.507], [4.086, 11.484, 9.52], [8.076, 4.252, 9.57], [2.993, 5.073, 9.569], [2.107, 1.8, 9.534], [3.369, 8.123, 9.57], [4.895, 2.788, 9.616], [6.402, 9.317, 9.826], [2.413, 11.869, 11.68], [7.692, 10.784, 11.687], [0.144, 2.219, 11.693], [7.0, 7.572, 11.719], [0.957, 5.423, 11.727], [4.681, 9.692, 11.728], [6.212, 4.37, 11.725], [5.457, 1.114, 11.747], [3.198, 3.254, 11.735], [1.662, 8.644, 11.75], [3.966, 6.494, 11.762], [0.623, 0.425, 12.817], [6.715, 2.551, 12.839], [7.498, 5.759, 12.843], [8.231, 9.01, 12.851], [5.94, 11.132, 12.855], [5.206, 7.916, 12.865], [2.89, 10.079, 12.86], [2.162, 6.864, 12.871], [3.664, 1.463, 12.866], [1.406, 3.619, 12.859], [4.449, 4.694, 12.878], [1.123, 10.463, 14.142], [1.886, 1.829, 14.143], [4.147, 11.482, 14.151], [7.215, 0.769, 14.152], [7.972, 3.975, 14.148], [6.444, 9.35, 14.157], [0.374, 7.196, 14.161], [2.665, 5.056, 14.161], [4.939, 2.905, 14.161], [5.711, 6.12, 14.171], [3.408, 8.288, 14.177], [0.094, 2.182, 15.461], [5.411, 1.104, 15.46], [2.371, 11.851, 15.466], [0.857, 5.403, 15.461], [6.175, 4.324, 15.467], [3.134, 3.252, 15.458], [1.611, 8.638, 15.457], [6.931, 7.555, 15.468], [3.899, 6.481, 15.465], [7.683, 10.78, 15.46], [4.652, 9.701, 15.471], [7.415, 5.764, 16.762], [4.38, 4.691, 16.764], [1.341, 3.618, 16.759], [8.174, 8.986, 16.754], [5.139, 7.908, 16.764], [2.098, 6.836, 16.76], [0.579, 0.395, 16.76], [5.898, 11.13, 16.757], [2.859, 10.058, 16.762], [6.655, 2.542, 16.764], [3.622, 1.469, 16.758], [7.892, 3.962, 18.035], [4.855, 2.888, 18.035], [1.82, 1.816, 18.031], [0.3, 7.184, 18.031], [5.613, 6.106, 18.038], [2.577, 5.036, 18.031], [1.056, 10.4, 18.031], [6.376, 9.326, 18.034], [3.333, 8.254, 18.033], [7.132, 0.738, 18.035], [4.098, 11.477, 18.031], [6.853, 7.533, 19.305], [3.807, 6.457, 19.311], [0.779, 5.391, 19.303], [7.608, 10.75, 19.302], [4.577, 9.684, 19.304], [1.53, 8.607, 19.31], [0.017, 2.17, 19.304], [5.334, 1.095, 19.299], [2.292, 11.832, 19.3], [6.089, 4.313, 19.314], [3.057, 3.246, 19.3], [7.342, 5.737, 20.608], [4.302, 4.678, 20.615], [1.26, 3.595, 20.602], [8.095, 8.952, 20.613], [5.055, 7.876, 20.599], [2.021, 6.818, 20.613], [0.505, 0.362, 20.594], [5.816, 11.096, 20.602], [2.778, 10.017, 20.589], [6.585, 2.525, 20.604], [3.533, 1.436, 20.597]]}, "structure_relaxed_in_r2scan": {"lattice_angstrom": [[8.351, 0.0, 0.0], [0.0, 11.811, 0.0], [-3.258, 0.527, 38.37]], "species": ["Nb", "Nb", "Nb", "Nb", "Nb", "Nb", "Nb", "Nb", "Nb", "Nb", "Nb", "C", "C", "C", "C", "C", "C", "C", "C", "C", "C", "C", "Nb", "Nb", "Nb", "Nb", "Nb", "Nb", "Nb", "Nb", "Nb", "Nb", "Nb", "Ga", "Ga", "Sb", "Ga", "Ga", "Sb", "Sb", "Ga", "Sb", "Sb", "Ga", "As", "As", "As", "As", "Ga", "Ga", "Ga", "Ga", "Ga", "Ga", "Ga", "Sb", "Sb", "Sb", "Sb", "As", "Ga", "As", "Ga", "As", "Ga", "As", "Ga", "Ga", "Sb", "Ga", "Sb", "Ga", "Sb", "Ga", "Sb", "As", "Ga", "As", "Ga", "As", "Ga", "As", "Ga", "Ga", "Sb", "Ga", "Sb", "Ga", "Sb", "Ga", "Sb", "As", "Ga", "As", "Ga", "As", "Ga", "As", "Ga", "Ga", "Sb", "Ga", "Sb", "Ga", "Sb", "Ga", "Sb", "As", "As", "As", "As", "Ga", "Ga", "Ga", "Ga", "Sb", "Sb", "Sb", "Ga", "Ga", "Ga", "Ga", "Ga", "Ga", "Ga", "As", "Nb", "Nb", "Nb", "Nb", "Nb", "Nb", "Nb", "Nb", "Nb", "Nb", "Nb", "C", "C", "C", "C", "C", "C", "C", "C", "C", "C", "C", "Nb", "Nb", "Nb", "Nb", "Nb", "Nb", "Nb", "Nb", "Nb", "Nb", "Nb", "C", "C", "C", "C", "C", "C", "C", "C", "C", "C", "C", "Nb", "Nb", "Nb", "Nb", "Nb", "Nb", "Nb", "Nb", "Nb", "Nb", "Nb", "C", "C", "C", "C", "C", "C", "C", "C", "C", "C", "C", "Nb", "Nb", "Nb", "Nb", "Nb", "Nb", "Nb", "Nb", "Nb", "Nb", "Nb", "C", "C", "C", "C", "C", "C", "C", "C", "C", "C", "C"], "cartesian_positions_angstrom": [[2.027, 11.993, -16.452], [8.099, 2.314, -16.431], [7.313, 10.938, -16.441], [4.31, 9.853, -16.42], [5.823, 4.473, -16.391], [5.037, 1.295, -16.425], [1.25, 8.778, -16.407], [3.555, 6.641, -16.412], [6.587, 7.726, -16.392], [0.504, 5.596, -16.396], [2.772, 3.439, -16.418], [0.201, 0.513, -15.157], [6.307, 2.685, -15.147], [2.52, 10.196, -15.159], [7.083, 5.935, -15.104], [5.545, 11.278, -15.133], [1.026, 3.807, -15.123], [4.799, 8.07, -15.128], [1.764, 6.985, -15.117], [4.03, 4.831, -15.112], [7.842, 9.126, -15.114], [3.285, 1.657, -15.139], [7.616, 4.11, -14.022], [0.726, 10.611, -14.038], [1.485, 1.916, -14.047], [3.026, 8.455, -14.023], [5.312, 6.3, -13.991], [3.748, 11.64, -14.012], [6.748, 0.929, -13.978], [6.089, 9.478, -13.926], [4.522, 3.043, -13.927], [2.3, 5.211, -13.903], [8.349, 7.332, -13.879], [7.294, 2.634, -11.851], [4.23, 10.027, -11.874], [2.479, 3.217, -11.835], [7.442, 10.872, -11.834], [8.394, 5.348, -11.732], [1.806, 11.876, -11.759], [6.393, 7.657, -11.707], [4.184, 5.575, -11.597], [4.999, 1.12, -11.618], [2.045, 7.466, -11.613], [6.547, 3.071, -9.523], [8.047, 10.297, -9.41], [4.44, 4.542, -9.313], [0.148, 4.647, -9.287], [4.031, 10.054, -9.386], [1.801, 8.903, -9.388], [2.264, 3.34, -9.224], [6.122, 8.766, -9.253], [4.167, 11.686, -7.381], [8.262, 11.712, -7.325], [4.206, 5.831, -7.243], [0.068, 5.859, -7.187], [6.234, 1.523, -7.397], [2.066, 1.453, -7.401], [2.108, 7.402, -7.282], [6.298, 7.305, -7.18], [0.0, 10.334, -5.22], [6.264, 8.96, -5.22], [0.0, 4.429, -5.22], [6.264, 3.055, -5.22], [4.176, 10.334, -5.22], [2.088, 8.96, -5.22], [4.176, 4.429, -5.22], [2.088, 3.055, -5.22], [0.0, 11.708, -3.132], [6.264, 7.381, -3.132], [0.0, 5.803, -3.132], [6.264, 1.476, -3.132], [4.176, 11.708, -3.132], [2.088, 7.381, -3.132], [4.176, 5.803, -3.132], [2.088, 1.476, -3.132], [0.0, 10.334, -1.044], [6.264, 8.96, -1.044], [0.0, 4.429, -1.044], [6.264, 3.055, -1.044], [4.176, 10.334, -1.044], [2.088, 8.96, -1.044], [4.176, 4.429, -1.044], [2.088, 3.055, -1.044], [0.0, 11.708, 1.044], [6.264, 7.381, 1.044], [0.0, 5.803, 1.044], [6.264, 1.476, 1.044], [4.176, 11.708, 1.044], [2.088, 7.381, 1.044], [4.176, 5.803, 1.044], [2.088, 1.476, 1.044], [0.0, 10.334, 3.132], [6.264, 8.96, 3.132], [0.0, 4.429, 3.132], [6.264, 3.055, 3.132], [4.176, 10.334, 3.132], [2.088, 8.96, 3.132], [4.176, 4.429, 3.132], [2.088, 3.055, 3.132], [0.0, 11.708, 5.22], [6.264, 7.381, 5.22], [0.0, 5.803, 5.22], [6.264, 1.476, 5.22], [4.176, 11.708, 5.22], [2.088, 7.381, 5.22], [4.176, 5.803, 5.22], [2.088, 1.476, 5.22], [8.049, 4.163, 7.165], [0.511, 10.218, 7.201], [4.452, 10.501, 7.251], [3.694, 4.438, 7.209], [6.589, 9.166, 7.305], [2.626, 8.787, 7.337], [5.826, 2.964, 7.358], [1.784, 2.803, 7.36], [7.154, 0.907, 9.435], [5.679, 6.16, 9.46], [0.567, 7.151, 9.475], [1.032, 10.737, 9.57], [4.124, 11.433, 9.568], [8.026, 4.189, 9.625], [2.967, 4.961, 9.607], [1.998, 1.84, 9.584], [3.311, 8.138, 9.619], [4.934, 2.775, 9.669], [6.405, 9.285, 9.836], [2.382, 11.831, 11.702], [7.649, 10.743, 11.733], [0.088, 2.152, 11.718], [6.958, 7.542, 11.762], [0.9, 5.402, 11.767], [4.684, 9.656, 11.753], [6.168, 4.345, 11.76], [5.437, 1.082, 11.779], [3.148, 3.23, 11.756], [1.617, 8.595, 11.783], [3.932, 6.454, 11.786], [0.613, 0.387, 12.885], [6.679, 2.529, 12.902], [7.468, 5.728, 12.919], [8.203, 8.976, 12.915], [5.906, 11.097, 12.922], [5.169, 7.887, 12.927], [2.87, 10.049, 12.89], [2.13, 6.828, 12.93], [3.638, 1.441, 12.902], [1.366, 3.591, 12.895], [4.408, 4.666, 12.927], [1.104, 10.424, 14.19], [1.876, 1.807, 14.191], [4.142, 11.461, 14.178], [7.186, 0.737, 14.19], [7.939, 3.928, 14.188], [6.422, 9.312, 14.204], [0.355, 7.166, 14.223], [2.639, 5.039, 14.207], [4.909, 2.882, 14.196], [5.671, 6.088, 14.195], [3.377, 8.25, 14.203], [0.085, 2.16, 15.488], [5.399, 1.084, 15.49], [2.358, 11.826, 15.486], [0.843, 5.382, 15.498], [6.159, 4.307, 15.499], [3.118, 3.229, 15.489], [1.603, 8.605, 15.496], [6.92, 7.529, 15.498], [3.88, 6.455, 15.502], [7.675, 10.753, 15.492], [4.641, 9.68, 15.498], [7.412, 5.754, 16.827], [4.38, 4.664, 16.842], [1.334, 3.605, 16.813], [8.179, 8.964, 16.832], [5.132, 7.885, 16.828], [2.104, 6.828, 16.846], [0.568, 0.378, 16.818], [5.892, 11.125, 16.826], [2.85, 10.03, 16.816], [6.657, 2.519, 16.834], [3.606, 1.447, 16.815], [7.906, 3.95, 18.078], [4.869, 2.872, 18.072], [1.829, 1.805, 18.074], [0.312, 7.165, 18.076], [5.626, 6.096, 18.077], [2.592, 5.014, 18.077], [1.072, 10.395, 18.071], [6.386, 9.312, 18.072], [3.357, 8.25, 18.074], [7.145, 0.722, 18.072], [4.108, 11.461, 18.071], [6.896, 7.512, 19.33], [3.841, 6.452, 19.325], [0.815, 5.372, 19.323], [7.636, 10.742, 19.311], [4.607, 9.659, 19.327], [1.565, 8.59, 19.311], [0.038, 2.142, 19.31], [5.368, 1.09, 19.307], [2.325, 11.81, 19.317], [6.116, 4.303, 19.324], [3.091, 3.226, 19.323], [7.382, 5.739, 20.663], [4.342, 4.666, 20.658], [1.307, 3.59, 20.655], [8.136, 8.952, 20.653], [5.1, 7.878, 20.66], [2.069, 6.812, 20.666], [0.545, 0.366, 20.644], [5.855, 11.098, 20.643], [2.824, 10.023, 20.651], [6.622, 2.521, 20.645], [3.576, 1.433, 20.646]]}}], "notes_on_the_results": {"notes": ["at electron barriers under 0.19 eV the Fermi level is inside r²SCAN's own conduction band, whose electrons may hold the barrier up", "the search could add or remove atoms at the chemical potentials given, as if from a reservoir, and the interface energy includes what that gained; had the two crystals been their only source, with pure elements left over or the alloy's proportions shifted, the same cells would give 1.27 J/m², or less if those elements reacted in turn"]}, "run_times": ["structure search with the learned potential PET-MAD, 7 runs (104 to 227 atoms): 463 to 1,150 s each on 16 vCPUs (AMD EPYC, Intel Xeon).", "r²SCAN relaxation in our DFT code (214 atoms): 393 s on 60 vCPUs (AMD EPYC).", "r²SCAN single point in our DFT code (214 atoms): 560 s on 60 vCPUs (Intel Xeon)."]}